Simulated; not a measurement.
{"formula": "NdOBr", "space_group": "P4/nmm", "property": "electronic permittivity and Born charges", "method": {"name": "HSE06 perturbation theory, with the ions held, on the structure from r²SCAN", "program": "our DFT code", "known_error": "In our tests of HSE06 on 19 crystals without moments, the electronic permittivity was typically 2% from the measured one, and at worst 35% too low, but no tested crystal had 4f in the core."}, "notes": ["The indices and the reflectance, at normal incidence, hold well below the gap and above the vibrations, and the polarisability is by Clausius and Mossotti's relation. A single permittivity is a mean over directions, and the single index and the reflectance follow from the mean electronic permittivity. The principal indices are listed lowest first, and the birefringence is their spread.", "Tensors have x along a and y in the plane of a and b, and a Born tensor is that of the atom at its site's listed position, with a row for each direction of the field.", "The structure's stability wasn't tested in HSE06.", "The remaining notes are on the crystal's structure and ground state.", "Nd is calculated as trivalent, with its 4f electrons held in the core, so their moment and levels are left out. Its PAW file is pslibrary's, regenerated with an added f projector that was set by agreement with VASP.", "The gap in r²SCAN is usually too narrow, but the 4f levels that are left out, above all Pr's and Tb's, can really lie inside a wide gap, and make the real one narrower still."], "caution": "The crystal's structure or ground state is in some doubt; see the notes after the results.", "values": {"electronic_permittivity": 3.94, "refractive_index": 1.99, "principal_refractive_indices": [1.903, 2.026, 2.026], "birefringence": 0.122, "reflectance_below_the_gap": 0.109, "electronic_polarisability_Å3_per_formula_unit": 7.8, "electronic_permittivity_tensor": [[4.1, 0, 0], [0, 4.1, 0], [0, 0, 3.62]], "born_charges_e": [{"site": "Nd", "mean": 3.93, "tensor": [[4.33, 0, 0], [0, 4.33, 0], [0, 0, 3.13]]}, {"site": "O", "mean": -2.62, "tensor": [[-2.89, 0, 0], [0, -2.89, 0], [0, 0, -2.07]]}, {"site": "Br", "mean": -1.31, "tensor": [[-1.43, 0, 0], [0, -1.43, 0], [0, 0, -1.06]]}]}, "structure": {"origin_choice": 2, "cell": {"a": 4.013, "c": 8.189}, "sites": [["Nd", "2c", 0.25, 0.25, 0.1462], ["O", "2a", 0.75, 0.25, 0], ["Br", "2c", 0.25, 0.25, 0.6584]], "relaxed_in": "r²SCAN", "starting_structure": "a measured one from the Crystallography Open Database"}, "ground_state": {"method": "r²SCAN", "program": "our DFT code", "energy_above_hull_meV_per_atom": 0, "magnetic_order_without_4f_moments": "none"}, "notes_on_the_results": {"notes": ["The field's first k-mesh was too coarse, so HSE06's response is from a finer one.", "The remaining notes are on the crystal's structure and ground state.", "Its volume ends 7% larger and its cell's c ends 7% longer than in the measured structure from which it began, which is beyond the usual error."]}, "run_times": {"this_property": ["Our DFT code, HSE06 single point (6 atoms, 18 k-points): 11 s on 16 vCPUs (Intel Xeon).", "Our DFT code, HSE06 DFPT permittivity and Born charges with their ground state (6 atoms, 18 k-points): 75 s on 16 vCPUs (Intel Xeon).", "Our DFT code, HSE06 DFPT permittivity and Born charges with their ground state (6 atoms, 64 k-points, 64-point k-mesh for the field's response in a reduced basis, 384-point k-mesh for the sum of the electric susceptibility, 3×3×3 k-mesh for the exact exchange in that response): 6.8 min on 32 vCPUs (Intel Xeon).", "Together these used 4.0 vCPU-hours."]}}